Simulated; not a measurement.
{"formula": "Cd2TeSe", "space_group": "I-42d", "property": "point defect", "of": {"defect": "Sm on Cd's site"}, "method": {"name": "HSE06 supercell at one k-point, with the atoms held where r²SCAN+rVV10 left them after a search in PBEsol, and corrected for its size, with the 4f electrons of Sm held in the core, as many as Sm³⁺ has", "program": "VASP 6.6.1, with our DFT code for the band gap and the permittivities, and pydefect 0.10.1 for the correction", "known_error": "This sort of defect wasn't checked systematically, but donors' levels deeper than 0.1 eV were 0.3 eV from measured ones on average, and anion vacancies' 0.5 eV; any level at which the 4f shell of Sm gains or loses an electron is missing, and so is any charge that needs one."}, "notes": ["Charges from +1 to −1 were calculated, in a supercell of 48 atoms whose images lie 11.8 Å apart. There, at one mean-value k-point, away from Γ, VASP relaxed nine defect structures with PBEsol, and then, with r²SCAN+rVV10, the best at each charge that the defect held. A relaxation stops, often at its first step in the second functional, once it is predicted to gain under 4 meV more in the first or 8 meV in the second, and that gain is counted. One that runs out of steps may have up to 50 meV left. The size correction (after Kumagai and Oba) uses a static permittivity of 10.3.", "Only the nearest neighbours are listed, so longer bonds may be left out.", "A shallow level's depth isn't the hybrid's own, since the model takes its mass and permittivity from the study in r²SCAN.", "The remaining notes are on the crystal's structure and ground state.", "Without spin–orbit coupling, a narrow gap in r²SCAN+rVV10 of a compound of Sb, Te, Hg or Tl can be too wide as well as too narrow.", "With spin–orbit coupling a gap in r²SCAN+rVV10 is usually too narrow, so it needn't be nearer the real one than the gap without."], "caution": "Some of these results are doubtful; see the notes after them.", "structure": {"cell": {"a": 6.308, "c": 12.609}, "sites": [["Cd", "8d", 0.2721, 0.25, 0.125], ["Te", "4a", 0, 0, 0], ["Se", "4b", 0, 0, 0.5]], "relaxed_in": "r²SCAN+rVV10", "starting_structure": "a calculated one from the Alexandria database"}, "values": {"host_band_gap_eV": 1.47, "stable_charges": [1, 0], "transition_levels": [{"charges": "+1/0", "above_valence_band_eV": 1.45, "below_conduction_band_eV": 0.01, "kind": "shallow donor"}]}, "ground_state": {"method": "r²SCAN+rVV10", "program": "our DFT code", "energy_above_hull_meV_per_atom": 7, "magnetic_order": "none"}, "notes_on_the_results": {"notes": ["VASP then ran HSE06 on two of the defect's structures and on the perfect cell, with the atoms held. Those are the states that were stable in r²SCAN or might become so, and the hybrid hasn't tested any other charge. The valence-band top is the perfect cell's highest level, moved by r²SCAN's step from its k-point to the true top, and the gap of 1.5 eV is HSE06's by our DFT code. These values leave out spin–orbit coupling, which narrows the ground state's gap by 0.19 eV.", "As the Fermi level rises through the gap, the defect's charge goes from +1 to 0. (+1/0) is shallow: no deeper state of its electron was found, and a hydrogen-like model with a calculated band mass of 0.11 free-electron masses binds it by roughly 0.014 eV. No negative state was found to be stable in the gap.", "Counting from the valence-band top, the study from r²SCAN+rVV10's energies, in the same gap, has (+1/0) shallow, about 0.014 eV from the conduction-band bottom by a hydrogen-like model.", "At a charge of +1, it has 2 Se at 2.77 Å and 2 Te at 2.99 Å, where Cd had 2 Se at 2.65 Å and 2 Te at 2.81 Å.", "In HSE06 some of the charge is in a band at a charge of 0, so that state is left out.", "The 4f electrons of Sm are held in the core, so any band edge, level or trapping that they would bring is left out. At a charge of −1 the extra electrons spread widely from each of the search's usual starting structures that settled in PBEsol, whose conduction band lies too low. So four distorted starting structures were relaxed again at a k-point where that band lies 0.68 eV higher. The lowest structure that kept those electrons localised was relaxed in r²SCAN+rVV10 at the usual k-point, and kept them there too.", "These further numbers aren't settled. A state at a charge of 0 isn't counted, since some of the charge is in a band. If it is counted, then by HSE06's own states, at +1 and 0, (+1/0) lies 0.81 eV inside the conduction band. The energy of so spread an electron depends on the cell. At its one k-point, the perfect crystal's lowest empty level lies 1.05 eV above the conduction-band bottom, and the electron gains up to 0.09 eV by exchange with itself."]}, "run_times": {"this_property": ["Our DFT code, r²SCAN single point, 2 runs (8 atoms): 8 s (36 k-points) and 12 s (147 k-points) on 4 vCPUs (AMD EPYC).", "Our DFT code, r²SCAN single point with band energies, 3 runs (8 atoms): from 8 s (75 k-points, bands at 4 k-points) to 13 s (36 k-points, bands at 39 k-points) on 4 vCPUs (AMD EPYC), summing to 30 s.", "Our DFT code, HSE06 single point (8 atoms, 75 k-points): 37 s on 16 vCPUs (AMD EPYC).", "Our DFT code, r²SCAN DFPT Γ-point phonons, permittivity and Born charges with their ground state (8 atoms, 5×5×5 k-mesh, 7×7×7 k-mesh for the density and further k-points of its own for the field's response): 2.1 min on 16 vCPUs (AMD EPYC).", "pydefect, finite-size charge corrections, 10 runs: 2 s each on 4 vCPUs, summing to 20 s.", "Its runs, timed or not, include those on the perfect crystal, and the semilocal search for the defect's structures."]}}